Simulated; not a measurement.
{"formula": "CeOI", "space_group": "P4/nmm", "property": "refractive index and optical absorption", "method": {"name": "r²SCAN+rVV10 by independent particles, moved to HSE06's gap, without excitons, local fields, phonons or spin–orbit coupling", "program": "dft", "known_error": "We have no test on magnets, and in our tests on 54 other crystals with direct gaps over 1.2 eV, it missed the refractive index measured below the gap by 3% on average."}, "notes": ["Spin–orbit coupling, which is left out, splits a partly filled f shell, and may change the gap and this spectrum markedly.", "The onsets share the error of HSE06's gap. We have no test on such magnets, and in our tests on 44 magnetic insulators of 3d metals HSE06 missed the measured gap by 0.7 eV on average.", "The remaining notes are on the crystal's structure and ground state.", "r²SCAN leaves the 4f electron of trivalent Ce at the Fermi level, which can make an insulator a metal. A partly filled 4f shell has several states in r²SCAN, and a calculation can end in one that is up to 0.1 eV per atom above the lowest.", "Beside the open 4f shell of trivalent Ce, Eu or Yb, the gap in r²SCAN+rVV10 usually opens at the 4f levels, and was 4 to 8 times too narrow in our tests on five oxides.", "r²SCAN+rVV10 can choose the wrong magnetic order, or give one to a crystal that really has none."], "caution": "The crystal's structure or ground state is in some doubt; see the notes after the results.", "values": {"refractive_index_at_long_wavelengths": 1.99, "electronic_permittivity": 3.96, "refractive_index_at_589_nm": 2.03, "refractive_index_at_589_nm_by_polarisation": {"across c": 2.05, "along c": 1.98}, "birefringence_at_long_wavelengths": 0.083, "birefringence_at_589_nm": 0.09, "abbe_number": 36, "onset_of_direct_absorption_at_1_per_μm_eV": 3.57, "onset_above_band_gap_eV": 0.3, "onset_of_direct_absorption_at_10_per_μm_eV": 6.21, "direct_absorption_at_589_nm_per_μm": 0, "efficiency_of_an_ideal_solar_cell_0.5_μm_thick_by_direct_absorption_percent": 1.1}, "structure": {"origin_choice": 2, "cell": {"a": 4.108, "c": 9.112}, "sites": [["Ce", "2c", 0.25, 0.25, 0.1283], ["O", "2a", 0.75, 0.25, 0], ["I", "2c", 0.25, 0.25, 0.6682]], "relaxed_in": "r²SCAN+rVV10", "starting_structure": "a calculated one from the Open Quantum Materials Database"}, "ground_state": {"method": "r²SCAN+rVV10", "program": "dft", "energy_above_hull_meV_per_atom": 0, "magnetic_order": "ferromagnetic", "kind_of_order_is_decided_in_this_method": false}, "notes_on_the_results": {"notes": ["Every transition is moved up by 2.73 eV, which makes the least direct gap 3.27 eV, as in HSE06. That is also its band gap. The spectrum's run in the DFT code moved the transitions up by 3.11 eV, and our own script moved them from there to HSE06's direct gap, keeping their dipoles and finding the change in ε₁ by the Kramers–Kronig relation.", "The transition across r²SCAN+rVV10's least direct gap, at Γ, is forbidden or nearly so: its Kane energy 2|p|²/m is under 0.01 eV. The first transition at that point whose mean Kane energy is 1 eV or more lies 2.98 eV higher.", "Direct absorption that is under 1 per μm, but can still matter in a thick piece, begins at the least direct gap of 3.27 eV.", "Some polarisation reaches 1 per μm at 3.41 eV, and at 3.63 eV all of them do, a spread of 0.22 eV. By axis, it is first reached at 3.56 eV across c and 3.60 eV along c. In between, the strongest absorption falls back to 1.1 per μm, at 3.52 eV.", "Up to 10 eV, the mean ε₂, smoothed by 0.1 eV, has peaks of 0.39 at 3.8 eV, 0.25 at 4.5 eV, 4.6 at 7.6 eV and 7.8 at 9.6 eV.", "The mean indices, the absorption, its onsets and the efficiency are from n and k averaged over the three principal polarisations, whose permittivities are the eigenvalues of the complex tensor. The electronic permittivity is the mean of those eigenvalues in the static limit, and so needn't be the mean index squared.", "The shift exceeds the gap that it corrects, so the strength of the absorption near the edge is uncertain. Where that absorption is strong, the index is uncertain too, even at long wavelengths. In a magnet one shift for all transitions is crude, and those within an ion's own shell, which colour many such crystals, are missing. Its magnetic order, with its orbitals, has less symmetry than the given structure, and so adds to any difference between polarisations. Domains, or warmth, would average that part out. Local fields would lower the index and the absorption most for light polarised perpendicular to its layers. In our tests on four layered semiconductors, that index less the one within the layers was 0.2 to 0.6 too high, so a large birefringence may be half the real one, and a small one many times too small or of the wrong sign. If p, d or f levels of I form a band edge, spin–orbit coupling mixes them, which can brighten a weak or forbidden transition, though not one that parity forbids, and can shrink the spread between polarisations. r²SCAN+rVV10 misplaces the f levels of Ce, so the transitions from or to them are unreliable.", "The order of its orbitals, or a slight distortion, splits polarisations that the given structure makes alike, so the spread of the onsets is unsure, and the birefringence may owe something to that order.", "The remaining notes are on the crystal's structure and ground state.", "The magnetic order is undecided, since no other order was obtained on this structure.", "A distortion to a lower symmetry strains the crystal by up to 0.2% and shifts atoms by up to 0.02 Å, which is averaged out in the structure that is given."]}, "run_times": {"this_property": ["HSE06 single point with band energies, 2 runs (6 atoms, 60 k-points, bands at 10 k-points, spin-polarised): 2.2 to 5.0 min each on 16 vCPUs (Intel Xeon).", "PBEsol+U single point (6 atoms, 18 k-points, spin-polarised): 9 s on 4 vCPUs (Intel Xeon).", "PBEsol+U single point (6 atoms, 18 k-points, spin-polarised): 7 s on 16 vCPUs (Intel Xeon).", "PBEsol+U search for the lowest filling of the orbitals (6 atoms, 18 k-points, spin-polarised, light settings): 46 s on 4 vCPUs (Intel Xeon).", "r²SCAN+rVV10 single point with independent-particle optics, 2 runs (6 atoms, 252 k-points, spin-polarised): 2.2 min (1 k-point for the optics, 34 empty bands) and 5.8 min (53 empty bands, k·p interpolation between the k-points) on 16 vCPUs (Intel Xeon).", "Together these used 4.2 vCPU-hours.", "Of these, the runs added for an absorption spectrum (methods run: r²SCAN+rVV10) used 2.1 vCPU-hours.", "A calculation may also rest on runs that weren't added for it."]}}